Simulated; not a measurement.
{"formula": "CaFeP2O7", "space_group": "P-1", "property": "Bader charges", "method": {"name": "r²SCAN+U (U = 2.5 eV on Fe), with Bader's analysis of the density", "program": "our DFT code", "known_error": "In our tests on over 100 crystals, our DFT code's and VASP's mean charges of an element differed by 0.01 e in the median, and by about 0.3 e at most, in perchlorates, where our DFT code's match a calculation with all the electrons."}, "notes": ["Sites are numbered by element in the order of the structure's list, and are given only where an element's atoms differ by 0.05 e or more.", "A Bader charge is not an oxidation state: in a salt it's usually smaller, and in an alloy it also counts how the atoms share the space.", "Our own script averages the atoms' charges, and gives any maximum of the density on a bond between two like atoms of a non-metal or metalloid to those atoms.", "The remaining notes are on the crystal's structure and ground state.", "In our tests on oxides, the gap in r²SCAN with a U missed measured ones by 0.5 eV on average, and was about as often too wide as too narrow.", "r²SCAN+U can choose the wrong magnetic order, or give one to a crystal that really has none."], "caution": "The crystal's structure or ground state is in some doubt; see the notes after the results.", "values": {"mean_charges_e": {"Ca": 1.67, "Fe": 1.54, "P": 3.88, "O": -1.57}, "charges_of_unlike_sites_e": {"O1": -1.56, "O2": -1.57, "O3": -1.55, "O4": -1.56, "O5": -1.56, "O6": -1.56, "O7": -1.62}, "mean_basin_volumes_Å3": {"Ca": 12.0, "Fe": 11.7, "P": 2.8, "O": 15.2}}, "structure": {"cell": {"a": 5.93, "b": 6.522, "c": 7.511, "alpha": 81.77, "beta": 86.76, "gamma": 70.23}, "sites": [["Ca", "2i", 0.1905, 0.3361, 0.3288], ["Fe", "2i", 0.2334, 0.8722, 0.8046], ["P", "2i", 0.2683, 0.7905, 0.399], ["P", "2i", 0.3338, 0.3386, 0.8795], ["O", "2i", 0.1246, 0.0118, 0.2982], ["O", "2i", 0.1198, 0.6461, 0.4619], ["O", "2i", 0.1611, 0.5758, 0.8534], ["O", "2i", 0.2262, 0.1787, 0.8234], ["O", "2i", 0.4157, 0.8136, 0.5501], ["O", "2i", 0.4331, 0.2761, 0.0693], ["O", "2i", 0.4448, 0.6541, 0.2537]], "relaxed_in": "r²SCAN+U (U = 2.5 eV on Fe)", "starting_structure": "a calculated one from the Alexandria database"}, "ground_state": {"method": "r²SCAN+U", "program": "our DFT code", "energy_above_hull_meV_per_atom": 16, "magnetic_order": "antiferromagnetic"}, "notes_on_the_results": {"notes": ["The remaining notes are on the crystal's structure and ground state.", "The crystal lies 16 meV per atom above another structure of this formula, one from the Materials Project in space group P-1 too but with its atoms arranged differently."]}, "run_times": {"this_property": ["Our DFT code, r²SCAN+U single point with Bader charges (44 atoms, 84 k-points, spin-polarised): 2.4 min on 16 vCPUs (AMD EPYC)."]}}